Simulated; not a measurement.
{"formula": "MoAl3", "space_group": "C2/m", "property": "lattice thermal conductivity", "of": {"temperature_K": 600}, "method": {"name": "the phonons' Boltzmann equation with three-phonon, four-phonon and isotope scattering but none by electrons, and wave-like tunnelling between branches, on forces from r²SCAN", "program": "Our DFT code, phono3py 4.13 and FourPhonon 1.3, with our own scripts for the force constants", "known_error": "In our test of r²SCAN near 300 K on 44 crystals that are bonded in three dimensions, it lay typically 13% above single crystals' measured values and 50% above polycrystals', and one in ten was off by a factor of 2. None of those was a metal or a magnet, or held hydrogen."}, "notes": ["The conductivity is a mean over directions, for the perfect lattice as it is at 0 K, whether or not that survives to this temperature.", "The force constants were fitted to the forces in 86 randomly displaced supercells, without the long-range forces of Born charges, which need a gap.", "In r²SCAN the crystal has no gap, or one of under 0.1 eV. Heat that electrons carry, which is most of a good metal's, is left out, and so is their scattering of phonons. In our test, InAs, InSb and black phosphorus, whose calculated gaps are under 0.1 eV, came within 13% of their measured conductivities. Cu, TiC and θ-TaN came within 15% of the lattice's part in published calculations that have that scattering, but W was 4 times as high. Al was about 2 to 3.5 times as high as published even without it. TiN, HfN, TaC and NbC, which were checked for their high values, were 4 to 9 times as high as published lattice parts.", "The strongest bonds set the cubic forces' share, which says little of a loosely held atom.", "The carriers' medians are weighted by the heat that each mode carries, and that of the free path needn't be the product of the other two. These medians follow whichever modes still carry the heat, so more scattering can raise them.", "Branches are counted from the lowest at each wavevector.", "The phonons' mesh has 390 wavevectors, and a listed mode's share of the heat is that of all its equivalent wavevectors together. The modes nearest Γ also stand for the longer waves that the mesh misses, so their shares, and those of the lowest frequencies, depend on the mesh.", "Tunnelling between branches is in the conductivity, and is left out of the shares of the heat and of the medians. Tunnelling isn't calculated again for any figure in grains, with one isotope or without four-phonon scattering.", "The grains' walls are taken to scatter every phonon.", "The heat capacity and the diffusivity too are the vibrations' alone.", "The supercells' electrons are smeared by 0.2 eV, which weakens any anomaly that comes from the Fermi surface.", "Wavevectors q are in the reciprocal axes of the conventional cell.", "The remaining notes are on the crystal's structure and ground state.", "A measured crystal that otherwise matches it is reported with a distortion to a lower symmetry, which the calculated one lacks."], "caution": "The crystal's structure or ground state is in some doubt; see the notes after the results.", "structure": {"cell": {"a": 16.374, "b": 3.585, "c": 8.345, "beta": 102.07}, "sites": [["Mo", "4i", 0.0734, 0, 0.1788], ["Mo", "4i", 0.3048, 0, 0.272], ["Al", "4i", 0.0655, 0, 0.6776], ["Al", "4i", 0.1875, 0, 0.9698], ["Al", "4i", 0.1889, 0, 0.4799], ["Al", "4i", 0.3124, 0, 0.7795], ["Al", "4i", 0.4343, 0, 0.5798], ["Al", "4i", 0.4401, 0, 0.0842]], "relaxed_in": "r²SCAN", "starting_structure": "a measured one from the Crystallography Open Database"}, "values": {"conductivity_W_per_m_K": 5.7, "conductivity_by_axis_W_per_m_K": {"a": 5.5, "b": 6.8, "c": 5.2}, "principal_conductivities_W_per_m_K": [4.8, 5.7, 6.8], "isotopically_pure_conductivity_W_per_m_K": 5.8, "conductivity_in_100_nm_grains_W_per_m_K": 4.6, "lattice_thermal_diffusivity_mm2_per_s": 2.2, "isochoric_heat_capacity_MJ_per_m3_K": 2.66, "heat_carriers": {"median_free_path_nm": 17, "median_speed_km_per_s": 4.1, "median_lifetime_ps": 3.6, "percent_of_heat_capacity_that_carries_half_the_heat": 1.3}, "frequency_below_which_heat_is_carried_cm-1": {"50%": 101, "90%": 245}, "percent_of_heat_by_frequency_cm-1": {"0 to 50": 15, "50 to 100": 34, "100 to 150": 22, "150 to 200": 13, "200 to 250": 5, "250 to 300": 6, "over 300": 4}, "percent_of_heat_by_branch": {"1": 21, "2": 18, "3": 25, "4": 4, "5": 5, "6": 3, "7 to 48": 23}, "modes_that_carry_the_most_heat": [{"branch": 3, "at": "q = (0, 1/13, 0)", "equivalent_wavevectors": 2, "frequency_cm-1": 50, "speed_km_per_s": 6.8, "lifetime_ps": 25, "percent_of_heat": 3.6}, {"branch": 3, "at": "q = (1/3, 0, 0)", "equivalent_wavevectors": 2, "frequency_cm-1": 53, "speed_km_per_s": 7.5, "lifetime_ps": 18, "percent_of_heat": 2.8}, {"branch": 3, "at": "q = (0, 0, 1/5)", "equivalent_wavevectors": 2, "frequency_cm-1": 62, "speed_km_per_s": 7.3, "lifetime_ps": 13, "percent_of_heat": 2.5}, {"branch": 3, "at": "q = (1/3, 0, −1/5)", "equivalent_wavevectors": 2, "frequency_cm-1": 70, "speed_km_per_s": 7.0, "lifetime_ps": 11, "percent_of_heat": 1.8}, {"branch": 3, "at": "q = (1/3, 1/13, 0)", "equivalent_wavevectors": 4, "frequency_cm-1": 78, "speed_km_per_s": 7.5, "lifetime_ps": 6.0, "percent_of_heat": 1.7}, {"branch": 3, "at": "q = (0, 1/13, 1/5)", "equivalent_wavevectors": 4, "frequency_cm-1": 84, "speed_km_per_s": 7.4, "lifetime_ps": 5.3, "percent_of_heat": 1.6}, {"branch": 1, "at": "q = (1/3, 1/13, 0)", "equivalent_wavevectors": 4, "frequency_cm-1": 40, "speed_km_per_s": 3.9, "lifetime_ps": 20, "percent_of_heat": 1.6}, {"branch": 3, "at": "q = (1/3, 1/13, −1/5)", "equivalent_wavevectors": 4, "frequency_cm-1": 94, "speed_km_per_s": 7.4, "lifetime_ps": 5.3, "percent_of_heat": 1.5}], "heat_capacity_weighted_anharmonic_linewidth_percent_of_frequency": 1.5, "cubic_forces_at_classical_thermal_displacements_percent_of_harmonic": 17, "four_phonon_percent_of_heat_carrying_phonons_scattering": 6, "tunnelling_percent_of_conductivity": 10}, "ground_state": {"method": "r²SCAN", "program": "our DFT code", "energy_above_hull_meV_per_atom": 0, "magnetic_order": "none"}, "notes_on_the_results": {"notes": ["The direction of the lowest principal value lies 31° from the normal to a and b.", "The conductivity would be 7% higher without four-phonon scattering, and unchanged in the relaxation-time approximation.", "Our own correction for the longest sound waves, which phono3py's mesh samples poorly, gives 11% of the conductivity.", "A separate calculation of its harmonic spectrum, by frozen waves, found no imaginary mode at its own wavevectors.", "The remaining notes are on the crystal's structure and ground state.", "The crystal's relaxation began in space group Cm with 16 atoms in the primitive cell, and ended within 0.03 Å of the higher symmetry of space group C2/m.", "An estimate puts this formula's other structure higher. It rests on a stored DFT result in VASP's r²SCAN, shifted by a fit to the scale of our DFT code's r²SCAN. Only the shift depends on a structure that a learned potential relaxed.", "The ground state's bands, in r²SCAN, touch or overlap only slightly, and that functional can close a real gap."]}, "run_times": {"this_property": ["Drawing of randomly displaced supercells: 2 s on 4 vCPUs (AMD EPYC).", "Our DFT code, r²SCAN single point, 90 runs: from 10 s (48 atoms, 21 k-points) to 40 s (80 atoms, 32 k-points) on 16 vCPUs, summing to 34 min.", "phono3py and FourPhonon, phonon Boltzmann transport with three-phonon scattering and randomly sampled four-phonon processes, after a fit of force constants to given forces (16 atoms, 390 three-phonon q-points): 4.5 min on 16 vCPUs (AMD EPYC).", "Together these used 10 vCPU-hours."]}}